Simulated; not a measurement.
{"formula": "Sc8Sn", "space_group": "I4/mmm", "property": "relaxed structure and formation energy", "method": {"name": "r²SCAN", "program": "dft", "known_error": "On alloys and other crystals with few anions or none in our tests, it missed measured formation enthalpies by 0.05 eV per atom and volumes by 1.5% on average. Its competing phases and elements may have used any of our builds. Put on one zero, their energies agreed within 0.13 meV per atom in nine of ten, but about one magnetic run in fifty ended in another state."}, "notes": ["A learned potential took the relaxation's first steps, and DFT finished it. No distortion of lower symmetry was looked for, except any that an order of spins or orbitals brings, so the crystal may be unstable against one.", "The values with spin–orbit coupling rest on a further run, with no atom moved and the spins started along c. All the others leave it out.", "The hull is built from a list of measured and predicted phases of these elements, in the same method. Most of those were relaxed by a learned potential and then loosely by DFT, which in a few left the potential's cell as it was.", "In our tests the cohesive energies of 22 transition metals missed by 0.4 eV per atom on average, and a compound carries its elements' errors in proportion.", "The states at the Fermi level are averaged over about 0.1 eV.", "A label such as Sc1 counts that element's sites, in the structure's order.", "The formation energy is relative to hcp Sc (ferromagnetic in r²SCAN, unlike the real metal; the moments lower that metal by about 40 meV per Sc atom) and grey Sn.", "Our list of phases has no other structure of this formula, so none was compared.", "r²SCAN puts grey tin, the reference for Sn, about 0.1 eV per atom too far below white tin, the metal (against the real difference in Mehl et al., arXiv:2010.07168). So a metal's formation energy can be about 0.1 eV too high for each Sn atom, as our fit to measured intermetallics also finds, with a wide scatter. That changes its energy above the hull only where elemental Sn is a competing phase.", "r²SCAN can give a metal moments that are too large, or that the real one lacks, and can choose the wrong order."], "caution": "Some of these results are doubtful; see the notes after them.", "values": {"formation_energy_eV_per_atom": -0.16, "energy_above_hull_meV_per_atom": 66, "cohesive_energy_eV_per_atom": 4.1, "band_gap_eV": 0.0, "states_at_fermi_level_per_eV_per_atom": 1.19, "unenhanced_sommerfeld_coefficient_mJ_per_K2_per_mol_of_atoms": 2.81, "density_g_per_cm3": 3.64, "volume_Å3_per_atom": 24.23, "magnetic_order": "antiferromagnetic", "kind_of_order_is_decided_in_this_method": false, "net_moment_μB_per_formula_unit": 0.0, "formation_energy_with_spin_orbit_eV_per_atom": -0.161, "band_gap_with_spin_orbit_eV": 0.0, "states_at_fermi_level_with_spin_orbit_per_eV_per_atom": 1.19, "dimensions_of_bonding": 3, "is_polar": false, "nearest_neighbours_Å": {"Sc–Sc": 3.15, "Sc–Sn": 3.16}, "neighbours": {"Sc1": "10 Sc at 3.15 to 3.37 Å and 2 Sn at 3.16 Å [cuboctahedron]", "Sc2": "11 Sc at 3.21 to 3.37 Å and 1 Sn at 3.24 Å [cuboctahedron]", "Sn": "12 Sc (8 at 3.16 and 4 at 3.24 Å) [cuboctahedron]"}, "lowest_mixture_of_other_formulas": [{"formula": "Sc", "share_of_atoms": 0.556}, {"formula": "Sc3Sn", "space_group": "P6_3/mmc", "share_of_atoms": 0.444, "formation_energy_eV_per_atom": -0.509, "structure_is_from": "the Materials Project"}], "energy_above_that_mixture_meV_per_atom": 66}, "structure": {"cell": {"a": 9.857, "c": 4.488}, "sites": [["Sc", "8h", 0.3401, 0.3401, 0], ["Sc", "8i", 0.329, 0, 0], ["Sn", "2a", 0, 0, 0]], "relaxed_in": "r²SCAN", "before_relaxation": {"source": "a calculated one from the Alexandria database", "space_group": "I4/mmm", "cell": {"a": 9.828, "c": 4.445}, "sites": [["Sc", "8h", 0.337, 0.337, 0], ["Sc", "8i", 0.3352, 0, 0], ["Sn", "2a", 0, 0, 0]]}}, "notes_on_the_results": {"notes": ["The relaxed crystal is itself among the listed phases, one from Alexandria.", "The magnetic order is undecided, since the lowest states are too close to rank with confidence."]}, "run_times": {"relaxation_and_ground_state": ["The learned potential PET-MAD, first guess at the structure, which DFT may not use (9 atoms): 11 s on 4 vCPUs (AMD EPYC).", "r²SCAN single point, 16 runs (9 atoms): from 8 s (192 k-points, light settings) to 55 s (192 k-points, spin-polarised, light settings) on 4 vCPUs (AMD EPYC), summing to 9.4 min.", "r²SCAN single point, 15 runs (spin-polarised): from 10 s (18 atoms, 96 k-points, light settings) to 51 s (9 atoms, 192 k-points, light settings) on 16 vCPUs (AMD EPYC), summing to 5.4 min.", "r²SCAN relaxation, 2 runs (spin-polarised): 19 s (9 atoms, 180 k-points, 5 steps) and 21 s (18 atoms, 90 k-points, 4 steps) on 16 vCPUs (AMD EPYC).", "r²SCAN single point, 3 runs (9 atoms, 192 k-points, spin-polarised, light settings): 31 s to 7.3 min each on 4 vCPUs (AMD EPYC), summing to 13 min.", "r²SCAN single point, 3 runs (9 atoms, 192 k-points, spin-polarised, light settings): 55 s to 2.9 min each on 16 vCPUs (AMD EPYC), summing to 4.8 min.", "r²SCAN single point with band energies (18 atoms, 324 k-points, bands at 84 k-points, spin-polarised): 56 s on 16 vCPUs (AMD EPYC).", "r²SCAN single point with density of states (18 atoms, 63 k-points, 504-point k-mesh for the density of states, spin-polarised): 25 s on 16 vCPUs (AMD EPYC).", "r²SCAN+SOC single point with density of states (18 atoms, 63 k-points, 504-point k-mesh for the density of states): 70 s on 16 vCPUs (AMD EPYC).", "Together these used 5.0 vCPU-hours."]}}